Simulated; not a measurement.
{"formula": "Cu4Zn3Al", "space_group": "I4/mmm", "property": "plasma frequency and Fermi velocity", "method": {"name": "r²SCAN", "program": "The DFT code and BoltzTraP2 26.3.1", "known_error": "In our tests on 28 metals, its plasma frequencies missed the measured ones by 13% in the median and were mostly too high, most of all in the magnets Fe and FeSn, at 1.7 and 2.6 times the measured."}, "notes": ["BoltzTraP2 interpolated the bands from 525 irreducible k-points. The sums over the Fermi surface are at 300 K, without spin–orbit coupling. The plasma frequency is Drude's, unscreened. All electrons are taken to have one mean free path λ, which isn't calculated. Correlations that make electrons heavier are left out."], "values": {"plasma_frequency_eV": 8.51, "rms_fermi_velocity_1e5_m_per_s": 12.9, "resistivity_times_mean_free_path_1e-16_ohm_m2": 9.08, "lowest_plasma_frequency_eV": 7.93, "highest_plasma_frequency_eV": 8.78, "resistivity_times_mean_free_path_along_best_axis_1e-16_ohm_m2": 8.43, "resistivity_times_mean_free_path_along_worst_axis_1e-16_ohm_m2": 10.7}, "structure": {"cell": {"a": 4.141, "c": 11.703}, "sites": [["Cu", "8g", 0, 0.5, 0.1252], ["Zn", "2a", 0, 0, 0], ["Zn", "4e", 0, 0, 0.25], ["Al", "2b", 0, 0, 0.5]], "relaxed_in": "r²SCAN", "starting_structure": "a calculated one from the Alexandria database"}, "ground_state": {"method": "r²SCAN", "program": "dft", "energy_above_hull_meV_per_atom": 18, "magnetic_order": "none"}, "notes_on_the_results": {"notes": ["The plasma frequency is 8.78 eV in the ab plane and 7.93 along c, with a root mean square of 8.51. On their own k-mesh, these sums have 0.21 states per eV and atom at the Fermi level.", "The resistivity times λ is 8.43 × 10⁻¹⁶ Ω m² in the ab plane and 10.7 along c, with a harmonic mean of 9.08."]}, "run_times": {"this_property": ["r²SCAN single point with band energies, 2 runs (8 atoms, 512 k-points): 16 s (bands at 87 k-points) and 18 s (bands at 187 k-points) on 4 vCPUs (AMD EPYC).", "r²SCAN single point with band energies, 3 runs (8 atoms, 512 k-points): from 11 s to 13 s (both of those: bands at 320 k-points) on 16 vCPUs (AMD EPYC), summing to 37 s.", "BoltzTraP2, band interpolation and Boltzmann transport, 3 runs (8 atoms, 5 bands): from 11 s (187 irreducible k-points) to 13 s (525 irreducible k-points) on 4 vCPUs (AMD EPYC), summing to 36 s.", "Together these used 15 vCPU-minutes."]}}